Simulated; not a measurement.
{"formula": "CaGeP2", "space_group": "I-42d", "property": "band gap under pressure", "method": {"name": "r²SCAN, from cells of slightly less and more volume with the shape and atoms relaxed, at 0 K", "program": "dft", "known_error": "In our tests of r²SCAN on nine mostly stiff crystals without moments, the gap's dE/d ln V was on average 1.0 eV from the measured one and its dE/dP 7 meV per GPa, though a soft crystal's error per GPa can be many times that."}, "caution": "Some of these results are doubtful; see the notes after them.", "values": {"gap_slope_with_pressure_meV_per_GPa": -71.6, "gap_slope_with_log_volume_eV": 3.1, "least_direct_gap_slope_with_log_volume_eV": 0.17, "hydrostatic_bulk_modulus_GPa": 43.3}, "structure": {"cell": {"a": 6.675, "c": 8.28}, "sites": [["Ca", "4a", 0, 0, 0], ["Ge", "4b", 0, 0, 0.5], ["P", "8d", 0.318, 0.25, 0.125]], "relaxed_in": "r²SCAN", "starting_structure": "a calculated one from the Alexandria database"}, "ground_state": {"method": "r²SCAN", "program": "dft", "energy_above_hull_meV_per_atom": 88, "band_gap_eV": 1.1, "magnetic_order": "none"}, "notes_on_the_results": {"notes": ["With 2% less and more volume (steps of 0.02 in ln V), and the shape and atoms relaxed, the pressure changes by +0.90 and −0.83 GPa, which is a bulk modulus of 43.3 GPa. Each 1% of volume changes a by 0.03% and c by 0.93%.", "The r²SCAN gap changes by −65 meV when squeezed and by +59 meV when stretched, so dE/d ln V is 3.10 eV and dE/dP is −71.6 meV per GPa.", "The least direct gap changes by −6 meV when squeezed and by +1 meV when stretched, so its dE/d ln V is 0.17 eV and its dE/dP is −3.8 meV per GPa. The two sides differ, so that slope is rough.", "Its elastic constants didn't settle whether the structure is mechanically stable, and these results are for it with its symmetry kept.", "A slope of under 1 eV in the volume is within the method's error, so even its sign is unsure.", "The remaining notes are on the crystal's structure and ground state.", "At its size, the gap in r²SCAN is typically 20 to 40% too narrow, by our tests, and can be under half the real one."]}, "run_times": {"this_property": ["r²SCAN relaxation in a fixed cell, 5 runs (8 atoms, 192 k-points): from 16 s (1 step) to 23 s (3 steps) on 4 vCPUs (Intel Xeon), summing to 93 s.", "r²SCAN single point with band energies, 3 runs (8 atoms, 75 k-points, bands at 40 k-points): 12 to 18 s each on 4 vCPUs (Intel Xeon), summing to 44 s.", "Together these used 9.1 vCPU-minutes."]}}